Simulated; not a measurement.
{"formula": "Y8Ag2Zn", "space_group": "C2/m", "property": "magnetic moments under pressure", "method": {"name": "r²SCAN, from cells of slightly less and more volume with the shape and atoms relaxed, at 0 K", "program": "dft", "known_error": "In our tests of r²SCAN on three strongly magnetic metals, the net moment's fall with pressure was within 12% of the measured one in two of them, but three times too small in YFe₂, and in 29 crystals whose d ln m/d ln V was 1 or more, another meta-GGA found no magnetic order in half, and typically differed by a factor of two in the rest."}, "caution": "The crystal's structure or ground state is in some doubt; see the notes after the results.", "structure": {"cell": {"a": 17.827, "b": 5.231, "c": 6.903, "beta": 107.31}, "sites": [["Y", "4i", 0.092, 0, 0.4534], ["Y", "4i", 0.1673, 0, 0.9776], ["Y", "4i", 0.3026, 0, 0.6851], ["Y", "4i", 0.4702, 0, 0.2144], ["Ag", "4i", 0.317, 0, 0.2809], ["Zn", "2a", 0, 0, 0]], "relaxed_in": "r²SCAN", "starting_structure": "a calculated one from the Alexandria database"}, "values": {"log_moment_slope_with_log_volume": 0.78, "hydrostatic_bulk_modulus_GPa": 51.5}, "ground_state": {"method": "r²SCAN", "program": "dft", "energy_above_hull_meV_per_atom": 27, "magnetic_order": "ferromagnetic", "kind_of_order_is_decided_in_this_method": false}, "notes_on_the_results": {"notes": ["With 2% less and more volume (steps of 0.02 in ln V), and the shape and atoms relaxed, in the same magnetic order, the pressure changes by +1.07 and −0.99 GPa, which is a bulk modulus of 51.5 GPa. Each 1% of volume changes a by 0.34%, b by 0.31% and c by 0.34%, and the angles too.", "The integral of the spin density's size, which is 0.11 μB per atom, changes by −1.54% when squeezed and by +1.57% when stretched, so d ln m/d ln V is 0.78. The net moment changes by +0.002 and −0.002 μB per formula unit.", "The remaining notes are on the crystal's structure and ground state.", "The magnetic order is undecided, since a rougher run with opposed spins, which are slight within the atomic spheres, ended near or below parallel spins and wasn't followed up. DFT often gives a metal weak moments that the real one lacks, so this one's may not be real."]}, "run_times": {"this_property": ["r²SCAN relaxation in a fixed cell, 7 runs (11 atoms, 315 k-points, spin-polarised): from 51 s (3 steps) to 2.9 min (4 steps) on 16 vCPUs, summing to 10 min."]}}